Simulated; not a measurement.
{"material": "β-AlIn₀.₂₅Ga₀.₇₅O₃/β-Al₁.₅In₀.₅O₃ on β-Al₀.₂₅Ga₁.₇₅O₃(−201)", "family": "junctions of β-Ga₂O₃'s alloys", "design": {"substrate": "beta-Al0.25Ga1.75O3", "face": "-201", "first": "beta-AlIn0.25Ga0.75O3", "second": "beta-Al1.5In0.5O3"}, "junction": "β-AlIn₀.₂₅Ga₀.₇₅O₃/β-Al₁.₅In₀.₅O₃ on β-Al₀.₂₅Ga₁.₇₅O₃(−201)", "structure": "β-gallia", "substrate": "β-Al₀.₂₅Ga₁.₇₅O₃", "face": "(−201)", "method": {"program": "dft", "version": "0.2.0 for most permittivities and relaxations of superlattices", "settings": "PAW at 520 eV. Each layer is relaxed in r²SCAN as a strained bulk crystal. Its band edges are those of a dielectric-dependent hybrid, which is PBE0 with its share of exact exchange set once to the inverse of the layer's electronic permittivity in r²SCAN. r²SCAN adds the shifts from a finer k-mesh and from spin–orbit coupling. The potentials at the atoms of an r²SCAN superlattice line up the two layers, whose middles are held while the interfaces relax, and the barriers are the mean of its two interfaces'."}, "check_against_measurements": {"summary": "The barrier for electrons was compared with 10 measured junctions of β-(Al,Ga)₂O₃ on β-Ga₂O₃ (Bhuiyan et al., 2020, 2021 and 2023; Wakabayashi et al., 2018), each a valence offset from photoemission plus measured gaps, with up to 52% Al, which was rounded to eighths. Its mean error was 0.07 eV in a value and 0.12 eV in a change between two junctions, but nine of the ten come from one laboratory and are uncertain by 0.15 to 0.2 eV, and four are on (100), which isn't offered here since its calculated value depends by up to 0.2 eV on where the alloy's cell is cut. The barrier for holes, on which the type of alignment rests, failed its check, and the face's effect, alloys with In or more Al, other substrates and the gaps are unchecked.", "properties": {"barrier for electrons": {"bar": "met", "least_change_taken_as_resolved": "0.2 eV"}}, "failed": {"barrier for holes": "an error in a change of 0.133 eV, against a bar of 0.06 and 0.125 for predicting no change"}}, "warnings": "An alloy is one small ordered cell, the interfaces are undoped, and the atoms don't vibrate. Whether a layer could be grown, or would relax its strain, separate or take another structure, is untested.", "definitions": "The barrier for electrons is the second layer's conduction edge less the first's, and that for holes is the first's valence edge less the second's. Of the four methods, the last is the result, and the only one that the check against measurements speaks of. The substrate only sets the lattice in the plane. Strain is positive under tension, against a lattice that in an alloy is interpolated linearly between calculated ones.", "barriers_from_the_first_layer_into_the_second_eV": {"r²SCAN": {"electrons": 0.368, "holes": -0.156}, "HSE06": {"electrons": 0.309, "holes": -0.146}, "dielectric-dependent hybrid": {"electrons": 0.363, "holes": -0.031}, "that hybrid with spin–orbit coupling": {"electrons": 0.363, "holes": -0.03}}, "calculated_alignment": "between straddling and staggered, as one barrier is under 0.1 eV", "layers": [{"material": "β-AlIn₀.₂₅Ga₀.₇₅O₃", "is_an_ordered_model_of_an_alloy": true, "strains_along_the_cell_vectors_in_the_plane_percent": [-0.36, 0.07], "principal_strains_in_the_plane_percent": [-0.36, 0.07], "strain_along_the_growth_percent": 0.21, "mean_bonds_A": {"In–O": 2.128, "Al–O": 1.95, "Al–O in tetrahedra": 1.795, "Ga–O in tetrahedra": 1.839}, "electronic_permittivity_r2scan": 3.4, "share_of_exact_exchange": 0.294, "orbitals_of_the_edges_r2scan": {"valence": {"O 2p": 0.98, "Al 3p": 0.007}, "conduction": {"O 2s": 0.286, "O 2p": 0.092, "In 5s": 0.165, "Al 3s": 0.137, "Al 3p": 0.008, "Ga 4s": 0.296, "Ga 4p": 0.012}}, "gap_eV": {"r²SCAN": 3.479, "HSE06": 4.586, "dielectric-dependent hybrid": 5.775, "that hybrid with spin–orbit coupling": 5.776}, "structure_before_relaxing_A": {"symbols": ["O", "O", "O", "O", "O", "O", "O", "O", "O", "O", "O", "O", "In", "Al", "Al", "Al", "Al", "Ga", "Ga", "Ga"], "cell": [[14.667511, 0.0, 0.0], [0.0, 3.023, 0.0], [3.409313, 0.0, 4.657655]], "positions": [[3.2773, 0.0, 1.010711], [10.611056, 1.5115, 1.010711], [12.997421, 0.0, 1.024684], [5.663665, 1.5115, 1.024684], [8.178554, 0.0, 1.234279], [15.512309, 1.5115, 1.234279], [9.898271, 0.0, 3.423376], [2.564515, 1.5115, 3.423376], [5.079404, 0.0, 3.632971], [12.413159, 1.5115, 3.632971], [14.799524, 0.0, 3.646944], [7.465768, 1.5115, 3.646944], [5.00741, 0.0, 0.027946], [12.341165, 1.5115, 0.027946], [13.069415, 0.0, 4.629709], [5.735659, 1.5115, 4.629709], [14.660021, 0.0, 1.793197], [7.326265, 1.5115, 1.793197], [3.416804, 0.0, 2.864458], [10.750559, 1.5115, 2.864458]]}, "structure_after_relaxing_A": {"symbols": ["O", "O", "O", "O", "O", "O", "O", "O", "O", "O", "O", "O", "In", "Al", "Al", "Al", "Al", "Ga", "Ga", "Ga"], "cell": [[14.667511, 0.0, 0.0], [0.0, 3.023, 0.0], [3.443657, 0.0, 4.663531]], "positions": [[3.074884, -0.0, 1.045335], [10.709688, 1.5115, 0.929611], [13.020958, 0.0, 0.983314], [5.737595, 1.5115, 1.197326], [8.341459, 0.0, 1.193291], [15.392276, 1.5115, 1.267355], [10.108004, 0.0, 3.342631], [2.498035, 1.5115, 3.461839], [4.959468, -0.0, 3.77252], [12.562262, 1.5115, 3.68121], [14.832997, -0.0, 3.612725], [7.305285, 1.5115, 3.617268], [5.000102, -0.0, -0.011568], [12.351181, 1.5115, -0.011784], [13.214398, 0.0, 4.623043], [5.598879, 1.5115, 4.700413], [14.617996, -0.0, 1.799239], [7.452319, 1.5115, 1.763766], [3.355298, -0.0, 2.891788], [10.978597, 1.5115, 2.775993]]}}, {"material": "β-Al₁.₅In₀.₅O₃", "is_an_ordered_model_of_an_alloy": true, "strains_along_the_cell_vectors_in_the_plane_percent": [-1.17, -0.4], "principal_strains_in_the_plane_percent": [-1.17, -0.4], "strain_along_the_growth_percent": 1.07, "mean_bonds_A": {"In–O": 2.131, "Al–O": 1.962, "Al–O in tetrahedra": 1.771}, "electronic_permittivity_r2scan": 3.22, "share_of_exact_exchange": 0.311, "orbitals_of_the_edges_r2scan": {"valence": {"O 2p": 0.97, "Al 3p": 0.019}, "conduction": {"O 2s": 0.283, "O 2p": 0.097, "In 5s": 0.315, "In 5p": 0.023, "Al 3s": 0.274, "Al 3p": 0.008}}, "gap_eV": {"r²SCAN": 3.691, "HSE06": 4.75, "dielectric-dependent hybrid": 6.108, "that hybrid with spin–orbit coupling": 6.109}, "structure_before_relaxing_A": {"symbols": ["O", "O", "O", "O", "O", "O", "O", "O", "O", "O", "O", "O", "In", "Al", "In", "Al", "Al", "Al", "Al", "Al"], "cell": [[14.667511, 0.0, 0.0], [0.0, 3.023, 0.0], [3.429886, 0.0, 4.676328]], "positions": [[3.281765, 0.0, 1.014763], [10.61552, 1.5115, 1.014763], [13.001947, 0.0, 1.028792], [5.668191, 1.5115, 1.028792], [8.184005, 0.0, 1.239227], [15.517761, 1.5115, 1.239227], [9.913392, 0.0, 3.437101], [2.579636, 1.5115, 3.437101], [5.09545, 0.0, 3.647536], [12.429206, 1.5115, 3.647536], [14.815632, 0.0, 3.661565], [7.481877, 1.5115, 3.661565], [5.007533, 0.0, 0.028058], [12.341289, 1.5115, 0.028058], [13.089864, 0.0, 4.64827], [5.756108, 1.5115, 4.64827], [14.667941, 0.0, 1.800386], [7.334186, 1.5115, 1.800386], [3.429456, 0.0, 2.875942], [10.763211, 1.5115, 2.875942]]}, "structure_after_relaxing_A": {"symbols": ["O", "O", "O", "O", "O", "O", "O", "O", "O", "O", "O", "O", "In", "Al", "In", "Al", "Al", "Al", "Al", "Al"], "cell": [[14.667511, 0.0, 0.0], [0.0, 3.023, 0.0], [3.416806, 0.0, 4.704077]], "positions": [[3.096877, 0.0, 1.108979], [10.858223, 1.5115, 1.042853], [13.162652, -0.0, 0.911572], [5.690386, 1.5115, 1.185607], [8.042528, 0.0, 1.39754], [15.456831, 1.5115, 1.274427], [10.041789, -0.0, 3.306537], [2.627486, 1.5115, 3.42965], [4.921665, 0.0, 3.792505], [12.393931, 1.5115, 3.51847], [14.98744, -0.0, 3.595098], [7.226094, 1.5115, 3.661224], [4.960251, -0.0, -0.014922], [12.509187, 1.5115, -0.041717], [13.124066, 0.0, 4.718999], [5.57513, 1.5115, 4.745794], [14.709241, -0.0, 1.79662], [7.255773, 1.5115, 1.893977], [3.375076, 0.0, 2.907457], [10.828544, 1.5115, 2.8101]]}}], "superlattice": {"thicknesses_A": {"β-Al₁.₅In₀.₅O₃": 14.1, "β-AlIn₀.₂₅Ga₀.₇₅O₃": 14.0}, "atoms_held": [1, 4, 7, 10, 13, 16, 19, 22, 25, 28, 31, 34, 37, 40, 43, 46, 49, 52, 55, 58, 61, 64, 67, 70, 73, 76, 79, 82, 85, 88, 91, 94, 97, 100, 103, 106, 109, 112, 115, 118], "structure_before_relaxing_A": {"symbols": ["O", "O", "O", "O", "O", "O", "O", "O", "O", "O", "O", "O", "O", "O", "O", "O", "O", "O", "O", "O", "O", "O", "O", "O", "O", "O", "O", "O", "O", "O", "O", "O", "O", "O", "O", "O", "In", "In", "In", "Al", "Al", "Al", "In", "In", "In", "Al", "Al", "Al", "Al", "Al", "Al", "Al", "Al", "Al", "Al", "Al", "Al", "Al", "Al", "Al", "O", "O", "O", "O", "O", "O", "O", "O", "O", "O", "O", "O", "O", "O", "O", "O", "O", "O", "O", "O", "O", "O", "O", "O", "O", "O", "O", "O", "O", "O", "O", "O", "O", "O", "O", "O", "In", "In", "In", "Al", "Al", "Al", "Al", "Al", "Al", "Al", "Al", "Al", "Al", "Al", "Al", "Ga", "Ga", "Ga", "Ga", "Ga", "Ga", "Ga", "Ga", "Ga"], "cell": [[14.667511, 0.0, 0.0], [0.0, 3.023, 0.0], [5.913878, 0.0, 28.102824]], "positions": [[3.096877, 0.0, 1.108979], [6.513683, 0.0, 5.813056], [9.930489, 0.0, 10.517133], [10.858223, 1.5115, 1.042853], [14.275029, 1.5115, 5.74693], [3.024324, 1.5115, 10.451007], [13.162652, 0.0, 0.911572], [1.911947, 0.0, 5.615649], [5.328753, 0.0, 10.319726], [5.690386, 1.5115, 1.185607], [9.107192, 1.5115, 5.889684], [12.523998, 1.5115, 10.593761], [8.042528, 0.0, 1.39754], [11.459334, 0.0, 6.101617], [14.87614, 0.0, 10.805694], [0.78932, 1.5115, 1.274427], [4.206126, 1.5115, 5.978504], [7.622932, 1.5115, 10.682581], [10.041789, 0.0, 3.306537], [13.458595, 0.0, 8.010614], [16.875401, 0.0, 12.714691], [2.627486, 1.5115, 3.42965], [6.044292, 1.5115, 8.133727], [9.461098, 1.5115, 12.837804], [4.921665, 0.0, 3.792505], [8.338471, 0.0, 8.496582], [11.755277, 0.0, 13.200659], [12.393931, 1.5115, 3.51847], [15.810737, 1.5115, 8.222547], [4.560032, 1.5115, 12.926624], [14.98744, 0.0, 3.595098], [3.736735, 0.0, 8.299175], [7.153541, 0.0, 13.003252], [7.226094, 1.5115, 3.661224], [10.6429, 1.5115, 8.365301], [14.059706, 1.5115, 13.069378], [10.874129, 0.0, 28.087902], [8.377057, 0.0, 4.689155], [11.793863, 0.0, 9.393232], [18.423065, 1.5115, 28.061107], [1.258482, 1.5115, 4.66236], [4.675288, 1.5115, 9.366437], [13.124066, 0.0, 4.718999], [16.540872, 0.0, 9.423076], [5.290167, 0.0, 14.127153], [5.57513, 1.5115, 4.745794], [8.991936, 1.5115, 9.449871], [12.408742, 1.5115, 14.153948], [14.709241, 0.0, 1.79662], [3.458536, 0.0, 6.500697], [6.875342, 0.0, 11.204774], [7.255773, 1.5115, 1.893977], [10.672579, 1.5115, 6.598054], [14.089385, 1.5115, 11.302131], [3.375076, 0.0, 2.907457], [6.791882, 0.0, 7.611534], [10.208688, 0.0, 12.315611], [10.828544, 1.5115, 2.8101], [14.24535, 1.5115, 7.514177], [2.994645, 1.5115, 12.218254], [13.325302, 0.0, 15.157566], [16.768959, 0.0, 19.821097], [5.545105, 0.0, 24.484628], [6.292595, 1.5115, 15.041842], [9.736252, 1.5115, 19.705373], [13.179909, 1.5115, 24.368904], [8.603865, 0.0, 15.095545], [12.047522, 0.0, 19.759076], [15.491179, 0.0, 24.422607], [15.988013, 1.5115, 15.309557], [4.764159, 1.5115, 19.973088], [8.207816, 1.5115, 24.636619], [3.924366, 0.0, 15.305522], [7.368023, 0.0, 19.969053], [10.81168, 0.0, 24.632584], [10.975183, 1.5115, 15.379586], [14.41884, 1.5115, 20.043117], [17.862497, 1.5115, 24.706648], [5.690911, 0.0, 17.454862], [9.134568, 0.0, 22.118393], [12.578225, 0.0, 26.781924], [12.748453, 1.5115, 17.57407], [16.19211, 1.5115, 22.237601], [19.635767, 1.5115, 26.901132], [15.209886, 0.0, 17.884751], [18.653543, 0.0, 22.548282], [7.429689, 0.0, 27.211813], [8.145169, 1.5115, 17.793441], [11.588826, 1.5115, 22.456972], [15.032483, 1.5115, 27.120503], [10.415904, 0.0, 17.724956], [13.859561, 0.0, 22.388487], [17.303218, 0.0, 27.052018], [17.555703, 1.5115, 17.729499], [6.331849, 1.5115, 22.39303], [9.775506, 1.5115, 27.056561], [15.25052, 0.0, 14.100663], [4.026666, 0.0, 18.764194], [7.470323, 0.0, 23.427725], [7.934088, 1.5115, 14.100447], [11.377745, 1.5115, 18.763978], [14.821402, 1.5115, 23.427509], [8.797305, 0.0, 18.735274], [12.240962, 0.0, 23.398805], [15.684619, 0.0, 28.062336], [15.849297, 1.5115, 18.812644], [19.292954, 1.5115, 23.476175], [2.155222, 1.5115, 0.036882], [10.200903, 0.0, 15.91147], [13.64456, 0.0, 20.575001], [17.088217, 0.0, 25.238532], [17.702737, 1.5115, 15.875997], [6.478883, 1.5115, 20.539528], [9.92254, 1.5115, 25.203059], [13.605716, 0.0, 17.004019], [17.049373, 0.0, 21.66755], [5.825519, 0.0, 26.331081], [6.561504, 1.5115, 16.888224], [10.005161, 1.5115, 21.551755], [13.448818, 1.5115, 26.215286]]}, "structure_after_relaxing_A": {"symbols": ["O", "O", "O", "O", "O", "O", "O", "O", "O", "O", "O", "O", "O", "O", "O", "O", "O", "O", "O", "O", "O", "O", "O", "O", "O", "O", "O", "O", "O", "O", "O", "O", "O", "O", "O", "O", "In", "In", "In", "Al", "Al", "Al", "In", "In", "In", "Al", "Al", "Al", "Al", "Al", "Al", "Al", "Al", "Al", "Al", "Al", "Al", "Al", "Al", "Al", "O", "O", "O", "O", "O", "O", "O", "O", "O", "O", "O", "O", "O", "O", "O", "O", "O", "O", "O", "O", "O", "O", "O", "O", "O", "O", "O", "O", "O", "O", "O", "O", "O", "O", "O", "O", "In", "In", "In", "Al", "Al", "Al", "Al", "Al", "Al", "Al", "Al", "Al", "Al", "Al", "Al", "Ga", "Ga", "Ga", "Ga", "Ga", "Ga", "Ga", "Ga", "Ga"], "cell": [[14.667511, 0.0, 0.0], [0.0, 3.023, 0.0], [5.913878, 0.0, 28.102824]], "positions": [[3.123552, 0.0, 1.130774], [6.513683, 0.0, 5.813056], [9.922929, 0.0, 10.503865], [10.672827, 1.5115, 0.997513], [14.275029, 1.5115, 5.74693], [3.021357, 1.5115, 10.447351], [13.051248, 0.0, 0.969911], [1.911947, 0.0, 5.615649], [5.323263, 0.0, 10.30949], [5.831688, 1.5115, 1.198274], [9.107192, 1.5115, 5.889684], [12.511739, 1.5115, 10.578142], [8.264296, 0.0, 1.280775], [11.459334, 0.0, 6.101617], [14.874852, 0.0, 10.795262], [0.752308, 1.5115, 1.259341], [4.206126, 1.5115, 5.978504], [7.620719, 1.5115, 10.669677], [10.056309, 0.0, 3.334222], [13.458595, 0.0, 8.010614], [16.889321, 0.0, 12.716671], [2.625429, 1.5115, 3.433929], [6.044292, 1.5115, 8.133727], [9.462711, 1.5115, 12.825356], [4.925321, 0.0, 3.797628], [8.338471, 0.0, 8.496582], [11.727009, 0.0, 13.173058], [12.379113, 1.5115, 3.487357], [15.810737, 1.5115, 8.222547], [4.592652, 1.5115, 12.884426], [14.980121, 0.0, 3.58806], [3.736735, 0.0, 8.299175], [7.181047, 0.0, 12.968632], [7.283672, 1.5115, 3.595607], [10.6429, 1.5115, 8.365301], [14.033223, 1.5115, 13.029003], [10.936465, 0.0, 28.147265], [8.377057, 0.0, 4.689155], [11.790408, 0.0, 9.373693], [18.26281, 1.5115, 28.132501], [1.258482, 1.5115, 4.66236], [4.670923, 1.5115, 9.355629], [13.109089, 0.0, 4.697009], [16.540872, 0.0, 9.423076], [5.327937, 0.0, 14.088908], [5.583861, 1.5115, 4.726209], [8.991936, 1.5115, 9.449871], [12.366909, 1.5115, 14.120977], [14.655563, 0.0, 1.78932], [3.458536, 0.0, 6.500697], [6.871817, 0.0, 11.179253], [7.44779, 1.5115, 1.804247], [10.672579, 1.5115, 6.598054], [14.079617, 1.5115, 11.268225], [3.375137, 0.0, 2.92798], [6.791882, 0.0, 7.611534], [10.192828, 0.0, 12.288002], [10.79704, 1.5115, 2.778665], [14.24535, 1.5115, 7.514177], [3.01349, 1.5115, 12.21138], [13.292205, 0.0, 15.132517], [16.768959, 0.0, 19.821097], [5.551406, 0.0, 24.495809], [6.490852, 1.5115, 15.094022], [9.736252, 1.5115, 19.705373], [13.182357, 1.5115, 24.372013], [8.728812, 0.0, 15.024476], [12.047522, 0.0, 19.759076], [15.495585, 0.0, 24.435806], [15.82293, 1.5115, 15.29205], [4.764159, 1.5115, 19.973088], [8.220143, 1.5115, 24.64875], [3.683186, 0.0, 15.420972], [7.368023, 0.0, 19.969053], [10.807093, 0.0, 24.634493], [11.016968, 1.5115, 15.396364], [14.41884, 1.5115, 20.043117], [17.861064, 1.5115, 24.720701], [5.669078, 0.0, 17.421801], [9.134568, 0.0, 22.118393], [12.550804, 0.0, 26.772041], [12.756643, 1.5115, 17.574437], [16.19211, 1.5115, 22.237601], [19.625764, 1.5115, 26.904784], [15.210205, 0.0, 17.8754], [18.653543, 0.0, 22.548282], [7.454459, 0.0, 27.237259], [8.164368, 1.5115, 17.814796], [11.588826, 1.5115, 22.456972], [14.981163, 1.5115, 27.185132], [10.424797, 0.0, 17.730951], [13.859561, 0.0, 22.388487], [17.266019, 0.0, 27.091301], [17.506707, 1.5115, 17.796257], [6.331849, 1.5115, 22.39303], [9.794852, 1.5115, 27.094667], [15.180212, 0.0, 14.035457], [4.026666, 0.0, 18.764194], [7.473539, 0.0, 23.446466], [8.096353, 1.5115, 14.036379], [11.377745, 1.5115, 18.763978], [14.827135, 1.5115, 23.440969], [8.815802, 0.0, 18.755731], [12.240962, 0.0, 23.398805], [15.640219, 0.0, 28.113352], [15.838147, 1.5115, 18.83607], [19.292954, 1.5115, 23.476175], [2.192276, 1.5115, 0.066584], [10.259212, 0.0, 15.916439], [13.64456, 0.0, 20.575001], [17.091097, 0.0, 25.268569], [17.482694, 1.5115, 15.970992], [6.478883, 1.5115, 20.539528], [9.93231, 1.5115, 25.236066], [13.607104, 0.0, 16.977024], [17.049373, 0.0, 21.66755], [5.835718, 0.0, 26.359448], [6.58967, 1.5115, 16.93481], [10.005161, 1.5115, 21.551755], [13.425579, 1.5115, 26.226297]]}}, "run_times": ["r²SCAN relaxation of a strained layer in the DFT code (20 atoms): 26 s on 16 vCPUs (AMD EPYC).", "r²SCAN bands and permittivity of a strained layer in the DFT code (20 atoms): 132 s on 16 vCPUs (AMD EPYC).", "r²SCAN, HSE06, dielectric-dependent hybrid and spin–orbit levels of a strained layer in the DFT code (20 atoms): 40 s on 16 vCPUs (AMD EPYC).", "r²SCAN relaxation of a strained layer in the DFT code (20 atoms): 38 s on 16 vCPUs (Intel Xeon).", "r²SCAN bands and permittivity of a strained layer in the DFT code (20 atoms): 71 s on 16 vCPUs (Intel Xeon).", "r²SCAN, HSE06, dielectric-dependent hybrid and spin–orbit levels of a strained layer in the DFT code (20 atoms): 92 s on 16 vCPUs (AMD EPYC).", "r²SCAN relaxation of the superlattice (120 atoms): 60 s on 16 vCPUs (AMD EPYC)."]}